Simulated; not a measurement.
{"formula": "AlSb", "space_group": "F-43m", "property": "vacancy", "of": {"defect": "Al vacancy", "charge": 0}, "method": {"name": "r²SCAN+rVV10 supercell, relaxed in a fixed cell", "program": "dft", "known_error": "In 25 pure metals the vacancy's energy was 0.3 eV from the measured one on average and up to 1.1 eV off, and five vacancies other than O's in compounds with a gap were 0.2 to 1.1 eV too low; no alloy or metallic compound was checked, and of magnetic compounds only two oxides, whose O vacancies were 0.3 and 0.9 eV too high."}, "notes": ["It is in a supercell of 64 atoms that repeats every 12.3 Å.", "In the compound the chemical potential of Al is at most its element's, and wherever it is lower, the vacancy costs less by as much.", "The search can miss a lower form, in which a neighbouring anion moves into the empty site. Our studies of charges, which also began from that form, put 8 of 47 such vacancies 0.3 to 1.2 eV lower when neutral.", "Only the neutral defect was calculated, though in a crystal with a gap a charged one may cost less.", "The values leave out spin–orbit coupling.", "The remaining notes are on the crystal's structure and ground state.", "The gap in r²SCAN+rVV10 is typically 20 to 30% too narrow, by our tests.", "With spin–orbit coupling a gap in r²SCAN+rVV10 is usually too narrow, so it needn't be nearer the real one than the gap without."], "caution": "Some of these results are doubtful; see the notes after them.", "values": {"formation_energy_with_its_atom_put_in_its_element_eV": 3.17, "the_same_with_no_atom_moved_eV": 3.44, "element_as": "fcc Al (space group Fm-3m)", "change_of_net_moment_muB": 1.1}, "structure": {"cell": {"a": 6.158}, "sites": [["Al", "4a", 0, 0, 0], ["Sb", "4c", 0.25, 0.25, 0.25]], "relaxed_in": "r²SCAN+rVV10", "starting_structure": "a measured one from the Crystallography Open Database"}, "ground_state": {"method": "r²SCAN+rVV10", "program": "dft", "energy_above_hull_meV_per_atom": 0, "magnetic_order": "none"}, "notes_on_the_results": {"notes": ["The energy with no atom moved is rough, since it adds the gain by relaxing as found on the relaxation's coarser k-points.", "Relaxing moves the nearest atoms: 4 Sb by 0.27 Å inwards.", "The crystal's gap in r²SCAN+rVV10 is 1.44 eV, and the vacancy leaves 3.0 empty states about 0.1 eV above the valence band.", "The final run's finer k-points raised the vacancy's energy by 0.30 eV, which is included. A learned potential (PET-OMat) gave DFT its first guess, and found no other low minimum by pushing the atoms around this vacancy. A further starting structure for DFT had a new bond between two of the vacancy's anions. That gave no clearly lower form."]}, "run_times": {"this_property": ["The learned potential PET-OMat, relaxations of a supercell with a vacancy (63 atoms, 1 defect position): 39 s on 16 vCPUs (AMD EPYC).", "r²SCAN+rVV10 relaxation in a fixed cell, 5 runs (4 k-points): from 14 s (64 atoms, 4 steps) to 45 s (63 atoms, spin-polarised, 4 steps) on 16 vCPUs (AMD EPYC), summing to 2.4 min.", "r²SCAN+rVV10 single point, 6 runs (63 atoms, spin-polarised): from 26 s to 64 s (both of those: 4 k-points) on 16 vCPUs (AMD EPYC), summing to 4.0 min.", "r²SCAN+rVV10 single point, 2 runs (2 atoms): 6 s (128 k-points) and 9 s (864 k-points) on 4 vCPUs (AMD EPYC).", "Together these used 1.9 vCPU-hours.", "Its runs, timed or not, include those on the perfect crystal, but not any shared ones behind its element's energy."]}}